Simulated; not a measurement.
{"formula": "WMoSeS3", "space_group": "P-6m2", "property": "electronic permittivity and Born charges", "method": {"name": "HSE06 perturbation theory, with the ions held, on the structure from r²SCAN+rVV10", "program": "dft", "known_error": "In our tests of HSE06 on 19 crystals without moments, the electronic permittivity was typically 2% from the measured one, and at worst 35% too low."}, "notes": ["The indices and the reflectance, at normal incidence, hold well below the gap and above the vibrations, and the polarisability is by Clausius and Mossotti's relation. A single permittivity is a mean over directions, and the single index and the reflectance follow from the mean electronic permittivity. The principal indices are listed lowest first, and the birefringence is their spread.", "Tensors have x along a and y in the plane of a and b, and a Born tensor is that of the atom at its site's listed position, with a row for each direction of the field. An element's sites are numbered in the structure's order.", "The structure's stability wasn't tested in HSE06.", "The values leave out spin–orbit coupling."], "caution": "Some of these results are doubtful; see the notes after them.", "structure": {"cell": {"a": 3.201, "c": 25.282}, "sites": [["W", "2g", 0, 0, 0.2455], ["Mo", "1c", "1/3", "2/3", 0], ["Mo", "1d", "1/3", "2/3", 0.5], ["Se", "2g", 0, 0, 0.433], ["S", "2g", 0, 0, 0.0612], ["S", "2h", "1/3", "2/3", 0.1841], ["S", "2h", "1/3", "2/3", 0.3069]], "relaxed_in": "r²SCAN+rVV10", "starting_structure": "a calculated one from the Alexandria database"}, "values": {"electronic_permittivity": 11.1, "refractive_index": 3.34, "principal_refractive_indices": [2.349, 3.733, 3.733], "birefringence": 1.384, "reflectance_below_the_gap": 0.29, "electronic_polarisability_Å3_per_formula_unit": 20.7, "electronic_permittivity_tensor": [[13.9, 0, 0], [0, 13.9, 0], [0, 0, 5.52]], "born_charges_e": [{"site": "W", "mean": -0.45, "tensor": [[-0.49, 0, 0], [0, -0.49, 0], [0, 0, -0.37]]}, {"site": "Mo1", "mean": -0.81, "tensor": [[-0.97, 0, 0], [0, -0.97, 0], [0, 0, -0.48]]}, {"site": "Mo2", "mean": -1.44, "tensor": [[-1.88, 0, 0], [0, -1.88, 0], [0, 0, -0.54]]}, {"site": "Se", "mean": 0.71, "tensor": [[0.94, 0, 0], [0, 0.94, 0], [0, 0, 0.26]]}, {"site": "S1", "mean": 0.41, "tensor": [[0.49, 0, 0], [0, 0.49, 0], [0, 0, 0.25]]}, {"site": "S2", "mean": 0.22, "tensor": [[0.25, 0, 0], [0, 0.25, 0], [0, 0, 0.16]]}, {"site": "S3", "mean": 0.23, "tensor": [[0.25, 0, 0], [0, 0.25, 0], [0, 0, 0.2]]}]}, "ground_state": {"method": "r²SCAN+rVV10", "program": "dft", "energy_above_hull_meV_per_atom": 10, "magnetic_order": "none"}, "notes_on_the_results": {"notes": ["Those differ slightly, which adds to the error of any difference between the runs, and can by itself fail a check.", "The field's k-mesh was a little too coarse. So HSE06's response is corrected by two thirds of the change that r²SCAN shows from that mesh to a converged one, since HSE06's electronic permittivity changed by about that share in our tests. Uncorrected, the mean electronic permittivity is 11.03.", "Where the gap without exact exchange is narrow or closed, as it is here, HSE06's electronic permittivity can be far off.", "The remaining notes are on the crystal's structure and ground state.", "The crystal's relaxation began in space group P3m1 with 12 atoms in the primitive cell, and ended within 0.03 Å of the higher symmetry of space group P-6m2.", "At its size, the gap in r²SCAN+rVV10 is typically 20 to 40% too narrow, by our tests, and can be under half the real one."]}, "run_times": {"this_property": ["HSE06 single point (12 atoms, 49 k-points): 32 s on 16 vCPUs (Intel Xeon).", "HSE06 DFPT permittivity and Born charges with their ground state (12 atoms, 49 k-points): 6.8 min on 32 vCPUs (Intel Xeon).", "r²SCAN DFPT permittivity and Born charges with their ground state (12 atoms, 49 k-points): 2.5 min on 4 vCPUs (Intel Xeon).", "r²SCAN DFPT permittivity and Born charges with their ground state (12 atoms, 200 k-points, further k-points of its own for the field's response): 70 s on 16 vCPUs (Intel Xeon).", "Together these used 4.2 vCPU-hours."]}}